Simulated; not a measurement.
{"property": "core-level binding energies and their shifts (XPS)", "surface": "hydroxylated monoclinic ZrO₂(-111), with 4.5 bridging OH per nm²", "species": "AlMe2Cl (chlorodimethylaluminium), adsorbed whole. Its Cl is bonded to 1 Zr of the surface; its Al is bonded to 2 O of the surface. It accepts 1 hydrogen bond. Within the slab 1 Zr–O bond opened.", "structure_from": "r²SCAN+rVV10 in our DFT code relaxed it, after a search with a learned potential. It's the lowest structure found in which the adsorbate stays whole, and its reactions, which may lead lower, weren't searched for. In that functional it lies at -2.84 eV from the clean slab and the free adsorbate.", "series": ["Core levels after adsorption of the methylaluminium chlorides on hydroxylated monoclinic ZrO₂(-111), with 4.5 bridging OH per nm², changing the number of Cl", "Core levels after adsorption of compounds of Al on hydroxylated monoclinic ZrO₂(-111), with 4.5 bridging OH per nm², changing the ligands", "Core levels after adsorption of AlMe2Cl on hydroxylated crystalline oxides, changing the oxide", "Core levels after adsorption of AlMe2Cl on monoclinic ZrO₂(-111), changing how the surface is ended"], "slab": "The slab was cut from the bulk crystal, with 3 trilayers, of which the lowest is held. Water was split on it, at places that were sought with the learned potential PET-MAD and ranked in r²SCAN+rVV10. Its back has the same ending, which is held too. Here its cell has 18 H, 78 O, 36 Zr, Al, 2 C and Cl in all, on 1.33 nm², which makes 0.75 of the added species per nm². Every OH bridges two Zr, whereas half of those on the like face of HfO₂ are terminal, so the two differ in their sites as well as their cation.", "definition": "A binding energy is the energy that takes one electron out of that atom's core shell, with the other electrons relaxed and the nuclei held, as in the main line of an X-ray photoelectron spectrum (XPS). It counts from the clean face's vacuum level, with the substrate's own lines held where they are on the clean face, as spectra are aligned in practice. A measured spectrum counts from the sample's Fermi level, and so lies several eV lower, so it's the distances between the lines here, the substrate's included, that compare with one. A shift is this line less the other, so that a positive one is a higher binding energy. Its initial-state part is the change in the depth of the shell's Kohn–Sham level without a hole, and its final-state part is the rest, which is negative where the hole is better screened. Satellites, multiplets and vibrations are left out.", "method": "Plane-wave PAW DFT in VASP 6.6.1, in r²SCAN, HSE06 and PBEsol, all on that one structure, with a cutoff of 450 eV, real-space projectors, Gaussian smearing of 0.05 eV, the Γ point, and the Coulomb kernel cut off across the vacuum. The PAW files are H, O, Zr_sv, Al_GW, C and Cl_GW. Each energy is the difference of two self-consistent total energies, with and without the hole (ΔSCF). The hole is spherical and has no spin, and the rest of the core is frozen. The runs have no spin. The electron leaves the slab. Our own classical correction turns the thin slab, with a hole in every cell, into a thick solid with one hole. It treats the hole as a charge in a layered dielectric (after Komsa and Pasquarello, Phys. Rev. Lett. 110, 095505, 2013), whose permittivity is the slab's own answer to a field in r²SCAN. With a hole the bands' fillings are held, with few or no empty bands, so VASP's warnings of too few bands and of their order are expected. The energy is minimised until a step gains under 3 meV, or for at most 16 steps (twice, if those still gain over 30), in PBEsol from the ground state's orbitals, and then in each other functional from the last one's. That aims at the state which grows out of the ground state, though where the hole pulls an empty level down, electrons can drift into it. Charges are Bader's, from critic2, and count the hole's own. They're only a rough guide to a shift, since a hole makes its atom's basin swell, and the border between two atoms of one element moves easily. So a species' gain of Bader electrons overstates what the hole draws from the slab, most of all where its atom is bonded to the surface. A bond here is a distance within about 0.4 Å of the sum of two covalent radii.", "scale": "The calculation gives only differences, so each functional is made to match one measured line of each element, which no shift depends on: Al 2p3/2 at 72.7 eV from the Fermi level in aluminium (as given by Preobrajenski et al., 2021), with HSE06 made to match r²SCAN on AlCl3 gas instead; Cl 2p3/2 at 207.39 eV in HCl gas (as given by Beach, 1985); C 1s at 290.84 eV in CH4 gas (as given by Wang and Chong, 2025); Zr 3d5/2 at 178.8 eV from the Fermi level in zirconium (as given by the X-Ray Data Booklet), with HSE06 made to match r²SCAN on ZrCl4 gas instead; O 1s at 539.9 eV in H2O gas (as given by Ozaki et al., 2016). ", "known_errors": "Our lab check was on OH, water and small molecules on oxides, half of them on TiO₂. r²SCAN missed 14 measured shifts between two lines of one element in one sample by 0.30 eV on average, or 11% of their mean size (HSE06 by 0.31 eV and PBEsol by 0.29 eV), and by 1.1 at most, and had the right sign in 14 of the 14 of 0.2 eV or more. It missed 4 distances between lines of unlike elements by 0.34 eV on average, or 0.16% (HSE06 by 0.26 eV and PBEsol by 0.53 eV), and by 0.5 at most. That met our own marks. It had no case like this one, with such a species on this sort of substrate, so these values' errors may be larger. A transition metal's own line in a compound is less sure: r²SCAN missed 6 measured shifts of Ti, Cr, Fe and Co between gases by 0.45 eV on average, or 18% (HSE06 by 0.30 eV). The scale of Al and Zr is set in a metallic crystal, and carries over to other materials less well. On such scales r²SCAN's binding energies of gases were off from measurements by -0.1 to +0.1 eV for Sn, -1.2 to -0.3 eV for Ti, -1.1 to -0.3 eV for Cr, +0.3 to +0.4 eV for Fe and +0.2 to +0.9 eV for Co (at most 0.3%), and no other element was tested. A distance between such a line and another element's has that error too, and shifts between like compounds should be surer. On the molecules by which we chose the PAW files, r²SCAN's shifts differed on average from those of all-electron PySCF, whose whole core relaxes, by 0.15 eV for Al (6%; 6 molecules; 0.09 eV in the final-state part alone), 0.09 eV for Cl (3%; 7 molecules; 0.03 eV in the final-state part alone), 0.05 eV for C (1%; 10 molecules; 0.03 eV in the final-state part alone), 0.05 eV for Zr (2%; 4 molecules; 0.05 eV in the final-state part alone) and 0.03 eV for O (2%; 8 molecules; 0.05 eV in the final-state part alone). In tests on a few insulators and semiconductors, a line moved by 0.03 eV on average and 0.16 at most with the holes twice as far apart, at the same coverage (21 holes, in PBEsol); by 0.03 eV on average and 0.10 at most with a thicker slab (9 holes, in PBEsol); by 0.01 eV on average and 0.08 at most with a finer k-mesh (15 holes, in PBEsol); by 0.03 eV on average and 0.13 at most with a cutoff of 600 eV and exact projectors (9 holes, in r²SCAN). Between our thin slabs of one compound, the distance of the substrate's own lines from each other varies by up to about 0.4 eV (0.7 in SrTiO₃). No shift of a surface species from a free molecule was checked against measurements, and such a one also has the error of the face's vacuum level. The lines are for this coverage, and include the field of the species in the other cells. In three PBEsol tests outside metals, a quarter of the coverage moved a line by 0.14 to 0.37 eV, or 14 to 27% of the species' change to the vacuum level. A line also depends on its structure: bonds 0.02 Å shorter moved one molecule's Hf 4f by 0.22 eV.", "doubts_on_the_structure": ["It counts as whole, but has 1 Al–Cl bond stretched by over 18%, and so has gone part of the way to a reaction."], "substrate": {"about": "Its own lines are of a hole on one atom near the clean slab's middle, which is only 5 Å under its outermost atoms, moved by their initial-state shifts to the mean of that element's atoms there.", "binding_energy_eV": {"Zr 3d5/2": {"r²SCAN": 186.1, "HSE06": 186.12, "PBEsol": 185.78}, "O 1s": {"r²SCAN": 534.66, "HSE06": 534.63, "PBEsol": 534.83}}, "standard_deviation_of_those_atoms'_levels_in_r²SCAN_eV": {"Zr": 0.05, "O": 0.22}, "electronic_permittivity_in_the_slab's_middle_in_r²SCAN": 4.9, "change_of_the_vacuum_level_from_the_clean_face's_in_r²SCAN_eV": 0.45}, "lines": [{"line": "Al 2p3/2", "atom": "Al1", "which_is": "Al in AlMe2Cl, bonded to 2 C and Cl, and to 2 O of the surface", "atoms_like_it_with_itself": 1, "bond_lengths_ang": {"C": [1.97, 1.99], "Cl": [2.61], "surface O": [1.86, 1.9]}, "height_over_the_clean_face's_outermost_heavy_atom_ang": 0.9, "binding_energy_eV": {"r²SCAN": 77.74, "HSE06": 77.7, "PBEsol": 77.61}, "shifts": [{"from": "free AlMe2Cl's Al bonded to 2 C and Cl", "eV": {"r²SCAN": -2.71, "HSE06": -2.73, "PBEsol": -2.76}, "initial-state_part_in_r²SCAN_eV": -1.27, "final-state_part_in_r²SCAN_eV": -1.44}], "in_r²SCAN": {"bader_charge_without_and_with_the_hole_e": [2.37, 2.52], "species'_gain_of_bader_electrons_with_the_hole": 0.26, "correction_for_the_hole's_images_already_included_eV": 2.58}}, {"line": "Cl 2p3/2", "atom": "Cl2", "which_is": "Cl in AlMe2Cl, bonded to Al, and to Zr of the surface", "atoms_like_it_with_itself": 1, "bond_lengths_ang": {"Al": [2.61], "surface Zr": [2.74]}, "hydrogen_bonds": ["accepted from O, 2.26 Å from the H"], "height_over_the_clean_face's_outermost_heavy_atom_ang": 1.1, "binding_energy_eV": {"r²SCAN": 202.7, "HSE06": 202.68, "PBEsol": 202.78}, "shifts": [{"from": "free AlMe2Cl's Cl bonded to Al", "eV": {"r²SCAN": -2.65, "HSE06": -2.64, "PBEsol": -2.58}, "initial-state_part_in_r²SCAN_eV": -0.95, "final-state_part_in_r²SCAN_eV": -1.7}], "in_r²SCAN": {"bader_charge_without_and_with_the_hole_e": [-0.78, -0.02], "species'_gain_of_bader_electrons_with_the_hole": 0.19, "correction_for_the_hole's_images_already_included_eV": 2.55}}, {"line": "C 1s", "atom": "C3", "which_is": "C in AlMe2Cl, bonded to 3 H and Al", "atoms_like_it_with_itself": 1, "bond_lengths_ang": {"H": [1.09, 1.1, 1.1], "Al": [1.97]}, "height_over_the_clean_face's_outermost_heavy_atom_ang": 1.9, "binding_energy_eV": {"r²SCAN": 287.8, "HSE06": 287.84, "PBEsol": 287.9}, "shifts": [{"from": "free AlMe2Cl's C bonded to 3 H and Al", "eV": {"r²SCAN": -2.11, "HSE06": -2.1, "PBEsol": -2.1}, "initial-state_part_in_r²SCAN_eV": -0.91, "final-state_part_in_r²SCAN_eV": -1.2}], "in_r²SCAN": {"bader_charge_without_and_with_the_hole_e": [-0.68, -1.35], "species'_gain_of_bader_electrons_with_the_hole": 0.13, "correction_for_the_hole's_images_already_included_eV": 2.73}}, {"line": "C 1s", "atom": "C4", "which_is": "C in AlMe2Cl, bonded to 3 H and Al", "atoms_like_it_with_itself": 1, "bond_lengths_ang": {"H": [1.09, 1.1, 1.1], "Al": [1.99]}, "height_over_the_clean_face's_outermost_heavy_atom_ang": 1.7, "binding_energy_eV": {"r²SCAN": 288.02, "HSE06": 288.08, "PBEsol": 288.1}, "shifts": [{"from": "free AlMe2Cl's C bonded to 3 H and Al", "eV": {"r²SCAN": -1.89, "HSE06": -1.86, "PBEsol": -1.89}, "initial-state_part_in_r²SCAN_eV": -0.55, "final-state_part_in_r²SCAN_eV": -1.34}], "in_r²SCAN": {"bader_charge_without_and_with_the_hole_e": [-0.65, -1.33], "species'_gain_of_bader_electrons_with_the_hole": 0.14, "correction_for_the_hole's_images_already_included_eV": 2.68}}, {"line": "Zr 3d5/2", "atom": "Zr5", "which_is": "surface Zr bonded to 6 O, and to Cl of the species", "atoms_like_it_with_itself": 1, "bond_lengths_ang": {"O": [2.06, 2.08, 2.08, 2.17, 2.24, 2.31], "species Cl": [2.74]}, "height_over_the_clean_face's_outermost_heavy_atom_ang": -1.5, "binding_energy_eV": {"r²SCAN": 186.24, "HSE06": 186.26, "PBEsol": 185.91}, "shifts": [{"from": "the substrate's own line", "eV": {"r²SCAN": 0.13, "HSE06": 0.14, "PBEsol": 0.13}, "initial-state_part_in_r²SCAN_eV": 0.08, "final-state_part_in_r²SCAN_eV": 0.05}], "in_r²SCAN": {"bader_charge_without_and_with_the_hole_e": [2.64, 2.68], "correction_for_the_hole's_images_already_included_eV": 2.27}}, {"line": "O 1s", "atom": "O6", "which_is": "surface O bonded to 3 Zr, and to Al of the species", "atoms_like_it_with_itself": 1, "bond_lengths_ang": {"Zr": [2.24, 2.26, 2.33], "species Al": [1.86]}, "height_over_the_clean_face's_outermost_heavy_atom_ang": -0.9, "binding_energy_eV": {"r²SCAN": 534.99, "HSE06": 535.01, "PBEsol": 535.12}, "shifts": [{"from": "the substrate's own line", "eV": {"r²SCAN": 0.33, "HSE06": 0.38, "PBEsol": 0.29}, "initial-state_part_in_r²SCAN_eV": 0.09, "final-state_part_in_r²SCAN_eV": 0.24}], "in_r²SCAN": {"bader_charge_without_and_with_the_hole_e": [-1.48, -0.9], "correction_for_the_hole's_images_already_included_eV": 2.36}}, {"line": "O 1s", "atom": "O7", "which_is": "surface O bonded to H and Zr, and to Al of the species", "atoms_like_it_with_itself": 1, "bond_lengths_ang": {"H": [0.96], "Zr": [2.16], "species Al": [1.9]}, "height_over_the_clean_face's_outermost_heavy_atom_ang": 0.2, "binding_energy_eV": {"r²SCAN": 536.44, "HSE06": 536.41, "PBEsol": 536.44}, "shifts": [{"from": "the substrate's own line", "eV": {"r²SCAN": 1.78, "HSE06": 1.78, "PBEsol": 1.61}, "initial-state_part_in_r²SCAN_eV": 0.48, "final-state_part_in_r²SCAN_eV": 1.3}], "in_r²SCAN": {"bader_charge_without_and_with_the_hole_e": [-1.46, -0.89], "correction_for_the_hole's_images_already_included_eV": 2.45}}, {"line": "Zr 3d5/2", "atom": "Zr8", "which_is": "surface Zr bonded to 6 O", "atoms_like_it_with_itself": 1, "bond_lengths_ang": {"O": [2.0, 2.09, 2.17, 2.18, 2.18, 2.33]}, "height_over_the_clean_face's_outermost_heavy_atom_ang": -1.3, "binding_energy_eV": {"r²SCAN": 186.54, "HSE06": 186.61, "PBEsol": 186.18}, "shifts": [{"from": "the substrate's own line", "eV": {"r²SCAN": 0.44, "HSE06": 0.48, "PBEsol": 0.4}, "initial-state_part_in_r²SCAN_eV": 0.4, "final-state_part_in_r²SCAN_eV": 0.04}], "in_r²SCAN": {"bader_charge_without_and_with_the_hole_e": [2.65, 2.67], "correction_for_the_hole's_images_already_included_eV": 2.28}}], "agreement_of_the_functionals": {"shifts_whose_sign_they_agree_on": 8, "shifts_whose_sign_they_disagree_on": 0, "their_mean_span": "0.06 eV, or 4% of the shifts' mean size"}, "clean_face's_top_atoms'_binding_energies_in_r²SCAN_eV": ["O bonded to H and 2 Zr, 0.0 Å deep: 535.68", "O bonded to H and 2 Zr, 0.3 Å deep: 536.22", "Zr bonded to 7 O, 1.2 Å deep: 186.55", "O bonded to 3 Zr, 1.2 Å deep: 534.07", "Zr bonded to 6 O, 1.7 Å deep: 185.88", "O bonded to 4 Zr, 2.6 Å deep: 534.58", "Zr bonded to 7 O, 2.0 Å deep: 186.24", "O bonded to 3 Zr, 1.8 Å deep: 534.34", "O bonded to 3 Zr, 2.8 Å deep: 534.17"], "structure": {"about": "In Å, with z along the outward normal. The atoms with lines are numbered, and the rest of the species and the slab's nearest atoms follow.", "cell_ang": [[11.97, 0.0, 0.0], [-4.981, 11.115, 0.0], [0.0, 0.0, 23.0]], "atoms": ["Al1 0.00 0.00 0.00", "Cl2 1.82 -1.87 0.12", "C3 -1.16 -1.27 0.97", "C4 1.12 1.46 0.77", "Zr5 0.96 -2.29 -2.44", "O6 0.37 -0.22 -1.81", "O7 -1.34 1.12 -0.75", "Zr8 1.47 1.79 -2.22", "H -1.11 -2.26 0.52", "H -2.21 -0.95 1.03", "H -0.81 -1.42 2.00", "H 0.46 1.85 1.56", "H 1.39 2.38 0.23", "H 2.04 1.12 1.26", "H -2.00 1.62 -0.26", "H -2.78 -2.46 -0.56", "O 2.46 1.02 -3.79", "O 0.89 -2.69 -4.47", "O 2.90 -1.67 -2.84", "O -0.33 -3.81 -1.85", "O 2.86 3.35 -2.16", "Zr -1.65 0.24 -2.70", "O 2.17 -4.08 -2.18", "O 0.35 3.61 -1.84", "O -0.30 1.78 -3.48", "O 3.10 0.69 -1.29", "H 2.83 0.01 -0.64", "O -1.15 -1.76 -3.23", "H 4.42 -1.82 -0.45", "O -2.78 2.05 -2.86", "O -3.27 -2.97 -1.21", "O -3.53 -0.35 -2.18", "Zr -1.46 3.62 -2.92", "Zr 4.09 -3.48 -2.66", "H -1.75 -5.39 -0.50", "O 4.94 -2.44 -0.97", "Zr 1.61 5.14 -2.59", "Zr 4.22 -0.10 -2.95"]}, "run_times": ["the ground state of a slab in VASP, in PBEsol and then r²SCAN and then HSE06, with its answer to a field (136 atoms): 2,143 s on 16 vCPUs (AMD EPYC).", "a core hole of a slab in VASP, in PBEsol and then r²SCAN and then HSE06, 8 runs (136 atoms): 1,614 to 3,103 s each on 16 vCPUs (AMD EPYC, Intel Xeon)."]}